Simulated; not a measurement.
{"property": "capture of carriers at a defect's level", "host": "Hf₀.₅Zr₀.₅O₂ in hafnia's polar orthorhombic form, with Hf and Zr in alternate (001) planes", "formula": "HfZrO4", "space_group": "Pc", "defect": "Al on a site of Hf next to La on a site of Zr", "symbol": "Al_Hf–La_Zr", "level": "(+1/0)", "series": ["Capture at the levels of Al_Hf–La_Zr in Hf₀.₅Zr₀.₅O₂ in hafnia's polar orthorhombic form, with Hf and Zr in alternate (001) planes", "Capture at the (+1/0) level of Al_Hf in Hf₀.₅Zr₀.₅O₂ in hafnia's polar orthorhombic form, with Hf and Zr in alternate (001) planes, alone and with a neighbouring defect", "Capture at the (+1/0) level of La_Zr in Hf₀.₅Zr₀.₅O₂ in hafnia's polar orthorhombic form, with Hf and Zr in alternate (001) planes, alone and with a neighbouring defect"], "method": "Every value is calculated by DFT, and not measured, in our plane-wave PAW DFT code. Each is under its method's name: the screened hybrid HSE06; DD-r²SCAN, which is r²SCAN with a share of 1/ε∞ = 0.205 of unscreened exact exchange; the middle-range hybrid HISS; or plain r²SCAN, whose gap is too narrow. The cell has 144 sites, on r²SCAN's lattice, with one mean-value k-point and smooth cutoffs centred on 510 eV (HSE06 and HISS) and 540 eV (DD-r²SCAN and r²SCAN). Each charge's start came from a search of many sites, shapes and spins in r²SCAN and HSE06, on an earlier build. HSE06 relaxed those starts. To find two states that a downhill path joins, one charge's structure is then given the other charge and relaxed. Each method relaxed both states at those spins, and followed each along the line through the minima, with closed shells kept unpolarised. Lower electronic states were searched for at both minima's structures, and not at the other points. The points take a looser SCF tolerance than the default, which moved a test's energy by under 0.2 meV. Where the carrier leaves its orbital on the defect, the difference of the two curves is extended as a straight line. Levels have Kumagai and Oba's correction (Phys. Rev. B 89, 195205), and count from that method's own band edges. The ions beyond the cell are added, as a second vibration that a point charge displaces, to the relaxation energies, Huang–Rhys factors, light, barriers and cross-sections. Cross-sections follow Alkauskas, Yan and Van de Walle (Phys. Rev. B 90, 075202), on each method's anharmonic curves. All take HSE06's electron–phonon coupling with the bands within 26 meV of the edge, uncorrected for the cell's charge, and a point charge's Sommerfeld factor at HSE06's harmonic mean mass. That analysis is by our own code. There is no spin–orbit coupling, dispersion term, vibrational entropy or narrowing of the gap by vibrations.", "lab_check": {"result": "This kind missed most of the marks that were set before it was compared with measurements. Only its levels passed. The figures are HSE06's, mostly for Si, Ge and GaN, and no gate oxide or silicon nitride was checked.", "levels": "Passed in HSE06 and DD-r²SCAN, and missed in the other two. 55 of 57 were found, and missed by 0.13 eV on average (10% of the gap), and by up to 0.67. DD-r²SCAN's missed by 0.13, HISS's by 0.18 and r²SCAN's by 0.28. Differences within a host missed by 0.14 eV, which is 90% of their mean size, though those over 0.2 eV had the right sign in 93% of pairs. The only three in oxides (Ga₂O₃ and ZnO) were all about 0.4 eV too shallow (34 to 71% of their depth). HSE06's gaps of GaN and AlN are 8% too narrow, and the other hybrids' 5 to 16% too wide. Oxides' gaps may be further off.", "relaxation_energies": "Missed. 20 were too large by 0.17 eV on average (53% of the measured mean), as an offset and not a factor, and the other hybrids' were larger still. In GaN about 0.07 eV of that comes from how the measured ones are defined. Changes within a host were good to 28%, and those over 0.1 eV had the right sign in 96% of pairs. Ten phonon energies were 37% too low, largely as they leave out the ions beyond the cell.", "light": "Missed. All 16 energies were too low, by 0.45 eV on average (17%; DD-r²SCAN's missed by 12% and HISS's by 11%) and by up to 1.3 in ZnO, though changes over 0.2 eV within a host all had the right sign. Ten widths in GaN were within 11% on average, but their order was unreliable.", "cross_sections": "Missed badly. 30 of 44 got a value. The 16 that release under three times their relaxation energy were off by a median factor of 10, and by up to 10⁵. The other 14 were off by a median factor of about 6,000, and by up to 10¹⁰ or more, nearly all too low, as were all 7 at attractive centres.", "barriers": "Missed. The cross-sections' own had a value for only 11, which missed by 0.02 eV on average, or as much as their size. Of the 16 classical barriers on the curves, 8 were under 0.1 eV, and the rest were 0.12 to 2.3 eV. So a high barrier or a small cross-section here doesn't show that the real capture is slow."}, "known_error": "A random sample, of 69 levels of 25 defects, was repeated in HSE06 in a cell about twice as large, at one k-point. In gaps over 2 eV the levels moved by 0.3% of the gap on average, the relaxation energies by 1.5% of their mean and the barriers by 5% of theirs. In narrower gaps those were 1.3%, 7% and 27%, the last mostly in a few cases. Cross-sections typically moved under twofold, but at worst by over 10⁵ (in Ge). By the later, fuller set of those repeats, about one in nine distances between the minima, and one in seven Huang–Rhys factors, moved by 10% or more. Searching 26 crossings in all coordinates changed their barriers by about 20% of their mean, and lowered 5 by over 0.1 eV. In a small cell, VASP's HSE06 repeated 172 sums of the two relaxation energies to 0.3% of their mean in the wider gaps, and to 0.5% in the narrower. In one more it ended in another electronic state, and was 55% higher. A barrier that rests on an extended curve is rough. Searching 61 defects again, with three times the random moves, found a lower state at 7 of their 183 stable charges (4%).", "definitions": "Q is the mass-weighted distance along the straight line from the higher charge's minimum (x = 0) to the lower's (x = 1). A charge's relaxation energy is its energy at the other's structure above its own minimum. Its phonon energy is from the cell's curvature along Q about that minimum, and its Huang–Rhys factor counts the phonons in its relaxation. A barrier on the curves is the least classical energy at which the two states meet, with the carrier at its band's edge. Tunnelling or a crossing off the line can make a real activation energy far lower, and a repulsive centre's field adds to it. Marcus's is (released − λ)²/4λ, for the mean relaxation energy λ, where the two are within twofold. A capture is inverted if it releases more than the final charge's relaxation energy. Light's energies are vertical ones, between the level and that band's edge. They're given where they lie in the gap and both charges keep the carrier on the defect, and don't show that it glows. A width is at half height, for a Gaussian. It takes one vibration along the line for all those in the cell, and so is narrower than they would give wherever soft and stiff ones both take part. A cross-section is for direct capture by many phonons alone, into one final structure, and is the coefficient over √(3kT/m), with the density-of-states mass. It leaves out capture through excited or hydrogen-like states, other vibrations, Auger capture and light, so a real one can be far larger. The carrier is taken to be in its band, though many oxides trap holes by themselves. A host's atom between the sites, with an empty site beside it, has sometimes just swung aside by about 1 Å, with its bonds whole. A small v is a vacancy.", "notes_with_values_in_HSE06_unless_they_name_another_method": ["In this host HSE06 traps a hole with no defect, about 0.35 eV from its band's edge. So a defect binds one only by as much as its level is deeper than that.", "Some of these results are doubtful; see the notes after them."], "band_gap_eV": {"HSE06": 5.62, "DD-r²SCAN": 6.33, "HISS": 6.49, "r²SCAN": 4.47}, "level_above_valence_band_eV": {"HSE06": 0.92, "DD-r²SCAN": 1.3, "HISS": 1.4, "r²SCAN": 0.27}, "distance_between_the_minima_u½Å": {"HSE06": 4.18, "DD-r²SCAN": 4.19, "HISS": 4.22, "r²SCAN": 3.84}, "longest_move_of_an_atom_Å": {"HSE06": 0.51, "DD-r²SCAN": 0.48, "HISS": 0.47, "r²SCAN": 0.46}, "part_of_each_relaxation_energy_from_ions_beyond_the_cell_eV": 0.29, "states": [{"charge": 1, "net_spin_μB": 1, "structure_in_HSE06": "One O lies between the sites, with 1 O at 1.45 Å, 1 Al at 1.95 Å, 1 Zr at 2.19 Å and 1 La at 2.92 Å. One Al lies 0.48 Å from a 7-fold site of Hf, with 5 O at 1.80 to 1.95 Å. One La lies on a 7-fold site of Zr, with 8 O at 2.31 to 2.92 Å. A 3-fold site of O is empty, 1.15 Å from the O, 2.51 Å from the Al and 1.77 Å from the La.", "relaxation_is_a_rough_one_from_an_extended_curve_in": "HSE06, DD-r²SCAN, HISS and r²SCAN", "relaxation_energy_eV": {"HSE06": 1.25, "DD-r²SCAN": 1.35, "HISS": 1.58, "r²SCAN": 1.02}, "phonon_energy_meV": {"HSE06": 27, "DD-r²SCAN": 27, "HISS": 28, "r²SCAN": 24}, "Huang_Rhys_factor": {"HSE06": 39.0, "DD-r²SCAN": 43.0, "HISS": 50.0, "r²SCAN": 34.0}}, {"charge": 0, "net_spin_μB": 0, "structure_in_HSE06": "One O lies between the sites, with 1 O at 1.45 Å, 1 Al at 1.95 Å, 1 Zr at 2.20 Å and 1 La at 2.94 Å. One Al lies 0.46 Å from a 7-fold site of Hf, with 5 O at 1.81 to 1.95 Å. One La lies on a 7-fold site of Zr, with 8 O at 2.31 to 2.94 Å. A 3-fold site of O is empty, 1.18 Å from the O, 2.50 Å from the Al and 1.76 Å from the La. Of the host's other atoms, these have drawn together: O–Zr from 3.23 to 2.54 Å and Zr–O from 3.23 to 2.65 Å.", "relaxation_energy_eV": {"HSE06": 1.66, "DD-r²SCAN": 1.66, "HISS": 1.72, "r²SCAN": 1.38}, "phonon_energy_meV": {"HSE06": 25, "DD-r²SCAN": 25, "HISS": 26, "r²SCAN": 25}, "Huang_Rhys_factor": {"HSE06": 58.0, "DD-r²SCAN": 58.0, "HISS": 59.0, "r²SCAN": 48.0}}], "electron_capture": {"reaction": "Al_Hf–La_Zr(+1) + e⁻ → Al_Hf–La_Zr(0)", "centre": "attractive", "energy_released_eV": {"HSE06": 4.7, "DD-r²SCAN": 5.03, "HISS": 5.09, "r²SCAN": 4.19}, "Marcus's_barrier_eV": {"HSE06": 1.81, "DD-r²SCAN": 2.07, "HISS": 1.79, "r²SCAN": 1.86}, "emitted_light_eV": {"HSE06": 3.04, "DD-r²SCAN": 3.38, "HISS": 3.37, "r²SCAN": 2.81}, "its_width_at_0_K_eV": {"HSE06": 0.6, "DD-r²SCAN": 0.58, "HISS": 0.59, "r²SCAN": 0.56}, "doubts_on_the_cross_section": "An attractive centre often captures much faster through its hydrogen-like states.", "direct_multiphonon_cross_section_at_300_K_cm²": {"HSE06": "under 1e-24", "DD-r²SCAN": "under 1e-24", "HISS": "under 1e-24", "r²SCAN": "under 1e-24"}, "in_HSE06": {"coupling_eV_per_u½Å": 0.015, "coupling_taken_at": "Al_Hf–La_Zr(+1)", "Sommerfeld_factor_at_300_K": 9.2}}, "hole_capture": {"reaction": "Al_Hf–La_Zr(0) + h⁺ → Al_Hf–La_Zr(+1)", "centre": "neutral", "energy_released_eV": {"HSE06": 0.92, "DD-r²SCAN": 1.3, "HISS": 1.4, "r²SCAN": 0.27}, "barrier_rests_on_an_extended_curve_in": "HSE06, DD-r²SCAN, HISS and r²SCAN", "barrier_on_the_curves_eV": {"HSE06": 0.03, "DD-r²SCAN": 0.0, "HISS": 0.01}, "Marcus's_barrier_eV": {"HSE06": 0.05, "DD-r²SCAN": 0.01, "HISS": 0.01, "r²SCAN": 0.18}, "absorbed_light_that_frees_the_carrier_eV": {"HSE06": 2.58, "DD-r²SCAN": 2.95, "HISS": 3.13, "r²SCAN": 1.66}, "doubts_on_the_cross_section": "A value over 1.7e-14 cm² passes what s-wave scattering allows at 300 K, so it only shows that the capture is very fast.", "direct_multiphonon_cross_section_at_300_K_cm²": {"HSE06": 9.4e-15, "DD-r²SCAN": 2.7e-14, "HISS": 1.9e-14, "r²SCAN": 6.9e-17}, "its_range_among_the_hybrids_in_decades": 0.5, "in_HSE06": {"coupling_eV_per_u½Å": 0.022, "coupling_taken_at": "Al_Hf–La_Zr(+1)", "Sommerfeld_factor_at_300_K": 1.0, "coefficient_at_300_K_cm³_per_s": 6.9e-08, "cross_section_cm²": {"150 K": 1.1e-14, "450 K": 8.2e-15}, "its_activation_energy_near_300_K_eV": -0.01}}, "agreement_between_methods": {"the_level_lies": {"in the gap's lower half": "HSE06, DD-r²SCAN, HISS and r²SCAN"}, "the_lower_barrier_on_the_curves_is": {"the hole's": "HSE06, DD-r²SCAN, HISS and r²SCAN"}, "the_electron's_capture_is": {"inverted": "HSE06, DD-r²SCAN, HISS and r²SCAN"}, "the_hole's_capture_is": {"not inverted": "HSE06, DD-r²SCAN, HISS and r²SCAN"}, "range_of_λ_among_the_hybrids_as_percent_of_its_mean": 13}, "atoms_in_HSE06": {"orbital_that_takes_the_carrier": "By Löwdin's projections at x = 0.4 and one k-point, which can make like atoms differ, it has 52% on O12 (mostly p) and 25% on O13 (mostly p), and 6% on the half of the atoms that is furthest from the defect.", "bonds_and_near_distances_that_change_most_Å_from_+1_to_0": ["O12–Zr3 3.202 → 2.541", "O12–O13 2.26 → 2.74", "Zr2–O14 2.206 → 2.342", "O15–Hf1 2.144 → 2.276", "Zr3–O18 2.157 → 2.258", "O3–Hf2 2.300 → 2.207", "O17–Zr3 2.286 → 2.375"], "columns": "atom | place at x = 0, in Å from the defect's middle | move to x = 1, in Å | moments at x = 0 and 1, in μB | Bader charges likewise", "nearest_atoms": ["O1 | 0.69 -0.75 -0.12 | 0.04 0.01 -0.01 | 0.00 0.00 | -0.80 -0.80", "Al1 | -0.60 -1.03 -1.55 | 0.01 0.01 0.01 | 0.00 0.00 | 2.58 2.58", "La1 | -0.38 1.62 1.20 | -0.01 0.00 -0.01 | 0.00 0.00 | 2.21 2.21", "O2 | 1.07 -2.13 0.08 | 0.02 0.00 0.01 | 0.00 0.00 | -0.76 -0.76", "O3 | -0.95 0.69 -1.97 | -0.12 -0.01 0.04 | 0.03 0.00 | -1.52 -1.51", "O4 | -1.88 -1.85 -2.63 | 0.00 0.00 0.00 | 0.00 0.00 | -1.47 -1.47", "O5 | -1.55 -1.87 -0.18 | 0.02 0.02 0.01 | 0.00 0.00 | -1.48 -1.49", "O6 | 0.70 -2.01 -2.50 | -0.01 -0.02 0.02 | 0.01 0.00 | -1.49 -1.50", "O7 | 0.91 2.98 2.56 | 0.00 0.00 -0.02 | 0.00 0.00 | -1.37 -1.38", "O9 | -1.20 0.75 3.22 | 0.00 0.01 0.00 | 0.00 0.00 | -1.36 -1.36", "O10 | 1.13 3.02 -0.10 | 0.00 -0.04 -0.04 | 0.00 0.00 | -1.38 -1.38", "O11 | -1.65 3.26 -0.12 | -0.01 0.00 0.00 | 0.00 0.00 | -1.39 -1.39", "O12 | 1.88 0.37 -2.25 | -0.41 0.20 -0.22 | 0.62 0.00 | -0.92 -1.33", "Hf1 | 2.46 2.07 -1.33 | -0.03 -0.13 -0.09 | 0.00 0.00 | 2.75 2.75", "Hf2 | -2.84 1.82 -1.31 | -0.02 0.00 0.00 | 0.00 0.00 | 2.79 2.78", "Zr2 | 2.12 -0.84 -3.94 | -0.07 0.09 0.07 | 0.01 0.00 | 2.75 2.74", "Zr3 | -0.50 1.81 -3.83 | 0.08 -0.08 0.12 | 0.00 0.00 | 2.75 2.76", "O13 | 4.09 0.84 -2.09 | 0.07 0.03 0.00 | 0.28 0.00 | -1.22 -1.38", "O14 | 3.68 -1.83 -5.14 | 0.02 0.00 0.00 | 0.00 0.00 | -1.38 -1.38", "O15 | 3.73 3.26 -0.07 | -0.02 -0.01 0.00 | 0.00 0.00 | -1.38 -1.38", "O16 | 3.01 0.83 -4.70 | 0.02 0.00 -0.02 | 0.00 0.00 | -1.36 -1.37", "O17 | 1.06 2.85 -5.14 | 0.05 0.01 0.00 | 0.00 0.00 | -1.39 -1.38", "O18 | -1.56 3.18 -5.12 | 0.04 -0.03 0.03 | 0.00 0.00 | -1.39 -1.39"]}, "curves_in_HSE06": {"columns": "x | Q in u½Å | the cell's energy in eV above its own minimum, of Al_Hf–La_Zr(+1) | of Al_Hf–La_Zr(0). Brackets mark a point that the curve leaves out, as one charge's electrons are changing their state there or before it, and a dash one that wasn't obtained.", "points": ["-1.14 | -4.78 | 2.611 | (7.411)", "-0.86 | -3.61 | 1.417 | 5.527", "-0.59 | -2.47 | 0.624 | 3.880", "0.00 | 0.00 | 0.000 | 1.373", "0.20 | 0.84 | 0.056 | 0.848", "0.40 | 1.67 | 0.208 | 0.463", "0.60 | 2.51 | 0.426 | 0.202", "0.80 | 3.34 | 0.673 | 0.050", "1.00 | 4.18 | (0.892) | 0.000", "1.33 | 5.57 | (1.125) | 0.156", "1.64 | 6.86 | – | 0.667", "1.88 | 7.86 | – | 1.484", "2.09 | 8.72 | – | 2.695"]}, "host_crystal": {"primitive_cell_Å": ["0.0000 5.0511 0.0000", "-0.0077 0.0000 5.0781", "5.2654 0.0000 -0.0080"], "supercell_matrix": [[-2, 1, -1], [1, -2, -1], [-1, -2, 1]], "nearest_image_Å": 12.5, "means_over_directions_in_r²SCAN": {"optical_permittivity": 4.88, "static_permittivity": 23.6, "mean_longitudinal_optical_phonon_meV": 83}, "masses_of_one_band_and_valley_in_HSE06": {"electron": {"density_of_states": 1.8, "harmonic_mean": 1.8}, "hole": {"density_of_states": 2.5, "harmonic_mean": 1.7}}}, "notes_on_the_results": {"notes_with_values_in_HSE06_unless_they_name_another_method": ["The search for starts, in HSE06 or r²SCAN, met a state well under its own lowest Al_Hf–La_Zr(+1), at this charge or another, in which the host had rearranged further or another defect had formed. That state wasn't taken as a start.", "The search for starts, in HSE06 or r²SCAN, met a state a little under its own lowest Al_Hf–La_Zr(0), at this charge or another, in which the host had rearranged further or another defect had formed. That state wasn't taken as a start."]}, "run_times": ["HSE06 relaxation and search for lower electronic states in our DFT code, 3 runs (144 atoms): 31 to 77 s each on one H100.", "HSE06 in our DFT code: both charges' relaxations, the points of both curves, and the searches for lower electronic states (144 atoms): 236 s on one H100.", "HSE06 relaxation of the perfect supercell, and band edges in the primitive cell, in our DFT code (144 atoms): 24 s on one H200.", "HSE06 electron–phonon couplings with the band edges in our DFT code (144 atoms): 148 s on one H100.", "DD-r²SCAN in our DFT code: both charges' relaxations, the points of both curves, and the searches for lower electronic states (144 atoms): 328 s on one H100.", "DD-r²SCAN relaxation of the perfect supercell, and band edges in the primitive cell, in our DFT code (144 atoms): 24 s on one H200.", "HISS in our DFT code: both charges' relaxations, the points of both curves, and the searches for lower electronic states (144 atoms): 305 s on one H100.", "HISS relaxation of the perfect supercell, and band edges in the primitive cell, in our DFT code (144 atoms): 34 s on one H200.", "r²SCAN in our DFT code: both charges' relaxations, the points of both curves, and the searches for lower electronic states (144 atoms): 998 s on 32 vCPUs (Intel Xeon 6975P-C).", "r²SCAN relaxation of the perfect supercell, and band edges in the primitive cell, in our DFT code (144 atoms): 17 s on 32 vCPUs (AMD EPYC)."]}